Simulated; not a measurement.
{"formula": "Sr2SnSe3", "space_group": "C2/c", "property": "dielectric response", "method": {"name": "r²SCAN perturbation theory for the field, and r²SCAN+rVV10 finite displacements for the vibrations, at 0 K", "program": "dft", "known_error": "In our tests against measurements, in r²SCAN, electronic permittivities of main-group and closed-shell compounds were typically 4% too high (65 crystals), and static ones over 40 were from 6 to 130% too high, the largest worst (8, mostly measured at room temperature)."}, "notes": ["The indices and the reflectance, at normal incidence, hold well below the gap and above the vibrations, and the polarisability is by Clausius and Mossotti's relation. A single permittivity is a mean over directions, and the single index and the reflectance follow from the mean electronic permittivity. The principal indices are listed lowest first, and the birefringence is their spread.", "Tensors have x along a and y in the plane of a and b, and a Born tensor is that of the atom at its site's listed position, with a row for each direction of the field. An element's sites are numbered in the structure's order.", "The listed frequencies are harmonic, at Γ and transverse, with each degenerate set given once. Stability away from Γ wasn't calculated.", "The values leave out spin–orbit coupling.", "The remaining notes are on the crystal's structure and ground state.", "The gap in r²SCAN+rVV10 is typically 20 to 30% too narrow, by our tests."], "caution": "Some of these results are doubtful; see the notes after them.", "values": {"static_permittivity": 48.2, "electronic_permittivity": 7.28, "ionic_permittivity": 40.9, "refractive_index": 2.7, "principal_refractive_indices": [2.554, 2.652, 2.879], "birefringence": 0.325, "reflectance_below_the_gap": 0.211, "electronic_polarisability_Å3_per_formula_unit": 28.7, "static_permittivity_tensor": [[27.0, 0, -26.5], [0, 20.4, 0], [-26.5, 0, 97.1]], "electronic_permittivity_tensor": [[6.57, 0, -0.15], [0, 8.29, 0], [-0.15, 0, 6.99]], "born_charges_e": [{"site": "Sr", "mean": 2.37, "tensor": [[2.53, -0.02, 0.1], [-0.08, 2.31, 0.3], [0.1, 0.04, 2.26]]}, {"site": "Sn", "mean": 3.73, "tensor": [[3.33, 0, -0.35], [0, 3.6, 0], [-0.35, 0, 4.27]]}, {"site": "Se1", "mean": -2.88, "tensor": [[-2.2, 0, -0.03], [0, -4.29, 0], [-0.03, 0, -2.13]]}, {"site": "Se2", "mean": -2.8, "tensor": [[-3.09, 0, 0.09], [0.08, -1.97, -0.2], [0.09, 0.02, -3.33]]}], "infrared_active_frequencies_cm-1": [26, 65, 69, 89, 99, 103, 108, 115, 118, 138, 145, 151, 152, 153, 155], "permittivity_that_each_adds": [30.5, 0.28, 0.89, 0.38, 2.48, 1.14, 1.55, 0.15, 0.75, 0.02, 0.97, 0.0, 1.05, 0.63, 0.09], "other_optical_frequencies_cm-1": [14, 53, 59, 62, 83, 88, 94, 98, 106, 106, 124, 126, 129, 149, 151, 154, 158, 160], "highest_polar_longitudinal_frequency_cm-1": 198}, "structure": {"cell": {"a": 13.845, "b": 6.197, "c": 8.737, "beta": 108.4}, "sites": [["Sr", "8f", 0.1663, 0.0006, 0.0831], ["Sn", "4e", 0, 0.4882, 0.25], ["Se", "4e", 0, 0.0375, 0.25], ["Se", "8f", 0.1646, 0.4996, 0.5824]], "relaxed_in": "r²SCAN+rVV10", "starting_structure": "a calculated one from the Alexandria database"}, "ground_state": {"method": "r²SCAN+rVV10", "program": "dft", "energy_above_hull_meV_per_atom": 34, "magnetic_order": "none"}, "notes_on_the_results": {"notes": ["Of the 40.9 that the ions add to the mean permittivity, 30.5 comes from the vibration at 26 cm⁻¹ (kinetic energy 75% Sn and 16% Se). The polar vibrations' mean frequency, weighted by what each adds and taken over inverse squares, is 30 cm⁻¹.", "The lowest optical vibration's kinetic energy is 81% Sn and 16% Se, and the highest one's 56% Se and 42% Sr.", "The lowest frequency is too near zero to tell whether the crystal would distort, since for such a vibration a real one under 20 cm⁻¹ can't be told from an imaginary one.", "The structure's symmetry forbids piezoelectricity."]}, "run_times": {"this_property": ["r²SCAN+rVV10 finite-difference Γ-point phonons with their ground state (12 atoms, 36 k-points): 2.2 min on 16 vCPUs (Intel Xeon).", "r²SCAN DFPT permittivity and Born charges with their ground state (12 atoms, 36 k-points, 135-point k-mesh for the density and further k-points of its own for the field's response): 6.0 min on 16 vCPUs (Intel Xeon).", "Together these used 2.2 vCPU-hours."]}}